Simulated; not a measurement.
{"formula": "ZnSnP2", "space_group": "I-42d", "property": "the optical frequencies, with the atoms that move in each", "method": {"name": "lattice dynamics at Γ, starting from the crystal as relaxed in r²SCAN+D3", "program": "our DFT code", "run_in": "r²SCAN+D3", "as_run": ["Our DFT code calculated the vibrations at Γ by perturbation theory in r²SCAN+D3, for the relaxed crystal."], "in_general": "The harmonic frequencies at the zone centre of the primitive cell are calculated in the ground state's own method and magnetic order, for a metal or an insulator. They leave out the longitudinal shift, anharmonicity and the rest of the zone, so they can't show that a crystal is stable. Against 15 or more crystals' measurements, r²SCAN's and HSE06's highest frequency was typically 2 or 3% off, more if soft. Our DFT code gives the force constants, or VASP the forces on displaced atoms, from which our own scripts take them. The scripts impose the crystal's symmetry and the acoustic sum rule, and find the modes."}, "notes": ["Our DFT code calculated the vibrations at Γ by perturbation theory in r²SCAN+D3, for the relaxed crystal."], "values": {"lowest_optical_vibration_at_Γ_in_cm⁻¹": 85, "highest_vibration_at_Γ_without_the_longitudinal_shift_in_cm⁻¹": 363}, "structure": {"cell": {"a": 5.623, "c": 11.263}, "sites": [["Zn", "4a", 0, 0, 0], ["Sn", "4b", 0, 0, 0.5], ["P", "8d", 0.2278, 0.25, 0.125]], "relaxed_in": "r²SCAN+D3", "starting_structure": "a calculated one from the Materials Project"}, "notes_on_the_results": {"notes": ["Optical vibrations at Γ in cm⁻¹, each with the element that has the largest share of its kinetic energy: 85 (×2, 48% Sn), 102 (51% Zn), 106 (48% Sn), 118 (×2, 46% Zn), 178 (×2, 67% Zn), 206 (54% Zn), 308 (100% P), 311 (100% P), 318 (×2, 77% P), 321 (73% P), 331 (×2, 81% P), 342 (×2, 85% P), 344 (100% P), 360 (89% P), 363 (89% P). In a polar crystal these are the transverse frequencies.", "Each element's frequency in cm⁻¹, if one of its atoms moved in every primitive cell, all in step, with the other atoms held, as a root mean square over sites and directions: Zn 171, Sn 166 and P 311. The root mean square of all the frequencies at Γ, with the three acoustic ones as zero, is 250 cm⁻¹."]}, "run_times": {"this_calculation": ["Our DFT code, r²SCAN+D3 DFPT Γ-point phonons with their ground state (8 atoms, 147 k-points): 67 s on 16 vCPUs (AMD EPYC)."]}}